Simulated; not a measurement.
{"series": "In adatoms at steps of Zr", "what_changes": "the step", "about": "These values are gathered from the members' own records, and the series may have further members that aren't given here. A pair of members is compared in the methods that have both. The methods disagree on it if two put it in opposite orders, each by more than any stated margin, and it's otherwise too close to tell if one is within that margin. Signs are counted likewise. A percentage is null where the mean size is within the margin. Agreement between methods doesn't show that they're right.", "quantities": [{"quantity": "barrier for hopping along the step's foot, in eV", "methods_and_checks": ["Plane-wave PAW in the DFT code. Sites and paths were searched on a learned potential that was corrected to each member's first method, and were converged in every semilocal one, while any hybrid's values are single points. The steps lie only four to six rows apart, and wider terraces weren't tried. That, the slab's thinness and its k-mesh can each move a small value by a large part of itself. A barrier for hopping is the highest saddle on the lowest route that was found from the adatom's lowest site to a copy of it, less that site's energy. Against 5 measured barriers along steps, r²SCAN+rVV10's median error is 35% (0.27 eV), and against 10 measured Ehrlich–Schwoebel barriers it is 0.15 eV (120% of their mean size), with 0.68 eV the worst. PBEsol's are 39% and 136%, and RPBE's 30% and 98%. Always guessing the median measured value would err by 18% and 0.05 eV (44%), so both miss our marks. It was noticed afterwards that one measured descent probably counts from a trap at the step's brink. Counted so, r²SCAN+rVV10's median error falls to 0.10 eV (85%), which still misses. Real steps have kinks, at which descent can be easier."], "members": [{"member": "a B step (with a triangular microfacet) of Zr(0001)", "note": "Its own record lists a doubt.", "PBEsol": 0.213, "r²SCAN+rVV10": 0.322, "RPBE": 0.223}, {"member": "an A step (with a square microfacet) of Zr(0001)", "note": "Its own record lists a doubt.", "PBEsol": 0.308, "r²SCAN+rVV10": 0.354, "RPBE": 0.292}], "agreement": {"margin": 0.02, "all methods": {"on_each_member's_sign": {"agree": 2, "disagree": 0}, "on_each_pair's_order": {"agree": 1, "disagree": 0}}, "r²SCAN+rVV10 against PBEsol": {"on_each_member's_sign": {"agree": 2, "disagree": 0}, "on_each_pair's_order": {"agree": 1, "disagree": 0}, "mean_difference": 0.0775, "mean_absolute_difference_as_percent_of_the_mean_size": 29.8, "mean_absolute_difference_in_changes_between_members_as_percent_of_their_mean_size": 66.3}, "RPBE against PBEsol": {"on_each_member's_sign": {"agree": 2, "disagree": 0}, "on_each_pair's_order": {"agree": 1, "disagree": 0}, "mean_difference": -0.003, "mean_absolute_difference_as_percent_of_the_mean_size": 5.0, "mean_absolute_difference_in_changes_between_members_as_percent_of_their_mean_size": 27.4}}}, {"quantity": "Ehrlich–Schwoebel barrier, by a hop, in eV", "methods_and_checks": ["Plane-wave PAW in the DFT code. Sites and paths were searched on a learned potential that was corrected to each member's first method, and were converged in every semilocal one, while any hybrid's values are single points. The steps lie only four to six rows apart, and wider terraces weren't tried. That, the slab's thinness and its k-mesh can each move a small value by a large part of itself. An Ehrlich–Schwoebel barrier is the descent's saddle less that of the terrace's hop. Against 5 measured barriers along steps, r²SCAN+rVV10's median error is 35% (0.27 eV), and against 10 measured Ehrlich–Schwoebel barriers it is 0.15 eV (120% of their mean size), with 0.68 eV the worst. PBEsol's are 39% and 136%, and RPBE's 30% and 98%. Always guessing the median measured value would err by 18% and 0.05 eV (44%), so both miss our marks. It was noticed afterwards that one measured descent probably counts from a trap at the step's brink. Counted so, r²SCAN+rVV10's median error falls to 0.10 eV (85%), which still misses. Real steps have kinks, at which descent can be easier."], "members": [{"member": "a B step (with a triangular microfacet) of Zr(0001)", "note": "Its own record lists a doubt.", "PBEsol": 0.764, "r²SCAN+rVV10": 0.64, "RPBE": 0.609}, {"member": "an A step (with a square microfacet) of Zr(0001)", "note": "Its own record lists a doubt.", "PBEsol": 0.811, "RPBE": 0.674}], "agreement": {"margin": 0.02, "all methods": {"on_each_member's_sign": {"agree": 2, "disagree": 0}, "on_each_pair's_order": {"agree": 1, "disagree": 0}}, "RPBE against PBEsol": {"on_each_member's_sign": {"agree": 2, "disagree": 0}, "on_each_pair's_order": {"agree": 1, "disagree": 0}, "mean_difference": -0.146, "mean_absolute_difference_as_percent_of_the_mean_size": 18.5, "mean_absolute_difference_in_changes_between_members_as_percent_of_their_mean_size": 38.3}}}, {"quantity": "Ehrlich–Schwoebel barrier, by exchange, in eV", "methods_and_checks": ["Plane-wave PAW in the DFT code. Sites and paths were searched on a learned potential that was corrected to each member's first method, and were converged in every semilocal one, while any hybrid's values are single points. The steps lie only four to six rows apart, and wider terraces weren't tried. That, the slab's thinness and its k-mesh can each move a small value by a large part of itself. An Ehrlich–Schwoebel barrier is the descent's saddle less that of the terrace's hop. Against 5 measured barriers along steps, r²SCAN+rVV10's median error is 35% (0.27 eV), and against 10 measured Ehrlich–Schwoebel barriers it is 0.15 eV (120% of their mean size), with 0.68 eV the worst. PBEsol's are 39% and 136%, and RPBE's 30% and 98%. Always guessing the median measured value would err by 18% and 0.05 eV (44%), so both miss our marks. It was noticed afterwards that one measured descent probably counts from a trap at the step's brink. Counted so, r²SCAN+rVV10's median error falls to 0.10 eV (85%), which still misses. Real steps have kinks, at which descent can be easier."], "members": [{"member": "a B step (with a triangular microfacet) of Zr(0001)", "note": "Its own record lists a doubt.", "PBEsol": -0.007, "r²SCAN+rVV10": -0.111, "RPBE": 0.012}, {"member": "an A step (with a square microfacet) of Zr(0001)", "note": "Its own record lists a doubt.", "PBEsol": 0.087, "RPBE": 0.213}], "agreement": {"margin": 0.02, "all methods": {"on_each_member's_sign": {"agree": 1, "disagree": 0, "too_close_to_tell": 1}, "on_each_pair's_order": {"agree": 1, "disagree": 0}}, "RPBE against PBEsol": {"on_each_member's_sign": {"agree": 1, "disagree": 0, "too_close_to_tell": 1}, "on_each_pair's_order": {"agree": 1, "disagree": 0}, "mean_difference": 0.0725, "mean_absolute_difference_as_percent_of_the_mean_size": 154.3, "mean_absolute_difference_in_changes_between_members_as_percent_of_their_mean_size": 113.8}}}, {"quantity": "energy at the step's foot, from the terrace, in eV", "methods_and_checks": ["Plane-wave PAW in the DFT code. Sites and paths were searched on a learned potential that was corrected to each member's first method, and were converged in every semilocal one, while any hybrid's values are single points. The steps lie only four to six rows apart, and wider terraces weren't tried. That, the slab's thinness and its k-mesh can each move a small value by a large part of itself. It is negative where the step's foot binds the adatom more strongly than the terrace does. It wasn't checked against measurements."], "members": [{"member": "a B step (with a triangular microfacet) of Zr(0001)", "note": "Its own record lists a doubt.", "PBEsol": -0.545, "r²SCAN+rVV10": -0.706, "RPBE": -0.466}, {"member": "an A step (with a square microfacet) of Zr(0001)", "note": "Its own record lists a doubt.", "PBEsol": -0.654, "r²SCAN+rVV10": -0.744, "RPBE": -0.514}], "agreement": {"margin": 0.02, "all methods": {"on_each_member's_sign": {"agree": 2, "disagree": 0}, "on_each_pair's_order": {"agree": 1, "disagree": 0}}, "r²SCAN+rVV10 against PBEsol": {"on_each_member's_sign": {"agree": 2, "disagree": 0}, "on_each_pair's_order": {"agree": 1, "disagree": 0}, "mean_difference": -0.125, "mean_absolute_difference_as_percent_of_the_mean_size": 20.9, "mean_absolute_difference_in_changes_between_members_as_percent_of_their_mean_size": 65.1}, "RPBE against PBEsol": {"on_each_member's_sign": {"agree": 2, "disagree": 0}, "on_each_pair's_order": {"agree": 1, "disagree": 0}, "mean_difference": 0.11, "mean_absolute_difference_as_percent_of_the_mean_size": 18.3, "mean_absolute_difference_in_changes_between_members_as_percent_of_their_mean_size": 56.0}}}, {"quantity": "adsorption energy at the step's foot, in eV", "methods_and_checks": ["Plane-wave PAW in the DFT code. Sites and paths were searched on a learned potential that was corrected to each member's first method, and were converged in every semilocal one, while any hybrid's values are single points. The steps lie only four to six rows apart, and wider terraces weren't tried. That, the slab's thinness and its k-mesh can each move a small value by a large part of itself. An adsorption energy is from the clean slab and the free atom, and is negative where the atom binds. Against 26 measured adsorption energies of metal atoms, nearly all on metals, r²SCAN+rVV10's median error is 26% (0.53 eV; always guessing the measured median gives 15%), and it binds too strongly in 21. That misses our mark of 10%."], "members": [{"member": "a B step (with a triangular microfacet) of Zr(0001)", "note": "Its own record lists a doubt.", "PBEsol": -3.759, "r²SCAN+rVV10": -3.837, "RPBE": -2.983}, {"member": "an A step (with a square microfacet) of Zr(0001)", "note": "Its own record lists a doubt.", "PBEsol": -3.79, "r²SCAN+rVV10": -3.836, "RPBE": -2.972}], "agreement": {"margin": 0.02, "all methods": {"on_each_member's_sign": {"agree": 2, "disagree": 0}, "on_each_pair's_order": {"agree": 0, "disagree": 0, "too_close_to_tell": 1}}, "r²SCAN+rVV10 against PBEsol": {"on_each_member's_sign": {"agree": 2, "disagree": 0}, "on_each_pair's_order": {"agree": 0, "disagree": 0, "too_close_to_tell": 1}, "mean_difference": -0.062, "mean_absolute_difference_as_percent_of_the_mean_size": 1.6, "mean_absolute_difference_in_changes_between_members_as_percent_of_their_mean_size": 103.2}, "RPBE against PBEsol": {"on_each_member's_sign": {"agree": 2, "disagree": 0}, "on_each_pair's_order": {"agree": 0, "disagree": 0, "too_close_to_tell": 1}, "mean_difference": 0.797, "mean_absolute_difference_as_percent_of_the_mean_size": 21.1, "mean_absolute_difference_in_changes_between_members_as_percent_of_their_mean_size": 135.5}}}]}